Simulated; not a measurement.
{"reaction": "Hf(NMe2)3(OiPr) → Hf(NMe2)3 + OiPr", "what": "Loss of OiPr from tris(dimethylamido)(isopropoxo)hafnium as a radical, in the gas", "ligands": {"NMe2": "dimethylamido", "OiPr": "isopropoxo"}, "about": "Each species is calculated as one uncharged molecule in vacuum, in its lowest form found, whatever its form in a real solid, liquid or vapour. Molecules are chosen to fill series, and some have never been made.", "series": ["Loss of OiPr from M(NMe2)3(OiPr) as a radical, in the gas", "Loss of X from Hf(NMe2)3X as a radical, in the gas", "Loss of OiPr from Hf(OiPr)Z3 as a radical, in the gas", "Loss of OiPr from Hf(OiPr)ₙ(NMe2)₄₋ₙ as a radical, in the gas"], "method": {"program": "The DFT code, in Gaussian basis sets, with all electrons and scalar relativity (X2C).", "structures": "Shapes, conformers and spins were searched with the learned potential OrbMol-v2. The lowest few of each spin were then relaxed in PBE0-D3(BJ), which also gave the harmonic vibrations. That used x2c-TZVPPall on C and H, and the energies' basis on other atoms.", "energies": "Single points on those structures, each with a search for lower electronic states, in x2c-TZVPPall (quadruple zeta from K on) with added diffuse functions, and with no counterpoise correction. Open shells are unrestricted, and so is a singlet where that lowers it. Each species has the spin that is lowest in ωB97M-V, which is the main method. ωB97M(2) is a double hybrid. Its second-order term can fail badly for a partly filled d shell, above all in the first row.", "CCSD(T)": "On restricted Hartree–Fock orbitals, in x2c-TZVPPall, plus MP2's change on going to x2c-QZVPPall with added diffuse functions. Hf to Hg instead have cc-pwCVTZ-PP and cc-pwCVQZ-PP, with core potentials. The valence is correlated, with any shells just under it, and the rest is frozen. It isn't extrapolated to a complete basis.", "thermal_terms": "An ideal gas at 1 bar, of rigid rotors with PBE0-D3(BJ)'s unscaled harmonic vibrations. The entropy of modes under about 100 cm⁻¹ is damped by Grimme's formula. Only one conformer counts, so entropies and free energies of floppy molecules are rough. All the methods share these terms, and the spin–orbit shift.", "charges_and_bond_orders": "Intrinsic charges and spin populations come from the DFT code's own form of intrinsic atomic orbitals, and bond orders are Wiberg–Mayer indices in similar orbitals.", "spin_orbit_coupling": "Its shift is that of self-consistent two-component PBE0, in a triple-zeta basis with spin–orbit core potentials on heavy atoms. A light degenerate radical has its first-order lowering instead, and a free F, Cl or Br atom has its hydride's shift plus that lowering (an atom's from the DFT code's built-in PBE atom)."}, "check_against_measurements": "This reaction counts as unchecked, as the check had too few cases like it. On 30 measured transition metals' bond enthalpies (nearly all to F, Cl or methyl, and none of them to Zr or Hf), ωB97M-V is off by a mean of 18 kJ/mol (4.8%), and passes the marks that were set beforehand.", "check_of_the_search": "Of 139 random reactions that were searched again, with 2.5 times the effort and other random starts, 0 of 263 species and 2 of 32 saddles came out over 4 kJ/mol lower. The largest fall in a barrier was 41 kJ/mol (13%). The reaction enthalpies moved by a mean of 0.1 kJ/mol (0.04%). That leaves out 1 whose repeat hadn't ended.", "products_less_reactants": {"enthalpy_at_298_K_kJ_per_mol": {"ωB97M-V": 515.9, "PBE0-D3(BJ)": 491.2, "r²SCAN-D4": 487.5, "ωB97M(2)": 518.7, "CCSD(T)": 525.1}, "agreement": "The 5 values agree on its sign. They span 38 kJ/mol, or 7% of ωB97M-V's.", "its_parts_kJ_per_mol": {"ωB97M-V electronic energy": 525.2, "spin–orbit shift": -0.1, "PBE0-D3(BJ) zero-point energy": -8.5, "heating to 298 K": -0.7}, "PBE0-D3(BJ)_entropy_at_298_K_J_per_mol_K": 173, "ωB97M-V_Gibbs_energy_at_1_bar_kJ_per_mol": {"298 K": 464, "500 K": 426, "700 K": 388}, "D3(BJ)_dispersion's_part_of_PBE0's_value_kJ_per_mol": 17.6}, "the_broken_bond_in_PBE0-D3(BJ)": {"ligand": "OiPr", "distances_Å": {"Hf–O": 1.93}, "bond_order": 0.97, "relaxed_force_constant_N_per_m": 355, "ligand's_intrinsic_charge_e": -0.38, "ligand's_Bader_charge_e": -0.68, "electronic_energy_to_part_the_unrelaxed_fragments_kJ_per_mol": 523, "their_relaxation_afterwards_kJ_per_mol": {"the rest": -18, "the ligand": -5}}, "ceilings_on_the_rate": {"method": "A rough ceiling, as no path was searched: the equilibrium constant, times the rate at which the two products would rejoin if every collision of hard spheres 5 Å across did so, and at most kT/h. A barrier to rejoining, a change of spin or the need to line up makes the real rate lower, perhaps by powers of ten. It's the forward rate alone, in the high-pressure limit, so a small molecule at a reactor's pressure can be far slower, and a surface far faster. The rates aren't checked against measurements, and an error of 10 kJ/mol changes one 8-fold at 300 °C. The methods share their entropies, whose error can be tenfold too, and isn't in the spread.", "200 °C": {"log10_of_the_rate_per_s": {"ωB97M-V": -37.9, "PBE0-D3(BJ)": -35.1, "r²SCAN-D4": -34.7, "ωB97M(2)": -38.2, "CCSD(T)": -38.9}, "spread_across_methods_in_powers_of_ten": 4.1, "in_ωB97M-V": {"set_by": "the products' parting", "ΔH_kJ_per_mol": 514, "log10_of_the_prefactor_of_exp(−ΔH/RT)_per_s": 18.9}}, "300 °C": {"log10_of_the_rate_per_s": {"ωB97M-V": -27.9, "PBE0-D3(BJ)": -25.6, "r²SCAN-D4": -25.3, "ωB97M(2)": -28.1, "CCSD(T)": -28.7}, "spread_across_methods_in_powers_of_ten": 3.4, "in_ωB97M-V": {"set_by": "the products' parting", "ΔH_kJ_per_mol": 513, "log10_of_the_prefactor_of_exp(−ΔH/RT)_per_s": 18.9}}, "400 °C": {"log10_of_the_rate_per_s": {"ωB97M-V": -20.8, "PBE0-D3(BJ)": -18.9, "r²SCAN-D4": -18.6, "ωB97M(2)": -21.1, "CCSD(T)": -21.5}, "spread_across_methods_in_powers_of_ten": 2.9, "in_ωB97M-V": {"set_by": "the products' parting", "ΔH_kJ_per_mol": 512, "log10_of_the_prefactor_of_exp(−ΔH/RT)_per_s": 18.9}}}, "species": [{"species": "Hf(NMe2)3(OiPr)", "name": "tris(dimethylamido)(isopropoxo)hafnium", "formula": "C9H25HfN3O", "spin": "singlet", "starts_relaxed": {"by the learned potential": 40, "by DFT, until clearly higher": 2}, "in_PBE0-D3(BJ)": {"bonds_to_the_centre": [{"ligand": "NMe2", "count": 3, "distances_Å": {"Hf–N": 2.034}, "bond_order": 0.96, "relaxed_force_constant_N_per_m": 305, "ligand's_intrinsic_charge_e": -0.34}, {"ligand": "OiPr", "count": 1, "distances_Å": {"Hf–O": 1.93}, "bond_order": 0.97, "relaxed_force_constant_N_per_m": 355, "ligand's_intrinsic_charge_e": -0.38}], "angles_degrees": {"N–Hf–N": [106, 108], "N–Hf–O": [111, 112]}, "centre's_charge_e": {"intrinsic": 1.41, "Bader": 2.5}, "dipole_moment_D": 0.59, "highest_filled_level_eV": -5.83, "orbital_gap_eV": 5.54, "zero_point_energy_kJ_per_mol": 896.0, "entropy_at_298_K_J_per_mol_K": 661, "strongest_harmonic_infrared_bands_[cm⁻¹,km/mol]": [[991, 367], [1223, 511], [1291, 141], [2963, 696], [2995, 350]], "atoms_Å": "Hf 0.000 0.000 0.000; C -2.567 -1.614 0.148; N -1.422 -1.291 -0.669; C -1.479 -1.933 -1.957; H -2.631 -2.692 0.354; H -2.519 -1.099 1.113; H -3.511 -1.318 -0.333; H -0.615 -1.654 -2.564; H -2.385 -1.652 -2.514; H -1.485 -3.029 -1.866; C 0.290 1.641 -2.480; N 0.994 0.721 -1.621; C 2.349 0.500 -2.053; H 0.774 2.628 -2.516; H -0.737 1.799 -2.133; H 0.227 1.270 -3.514; H 2.857 -0.191 -1.378; H 2.928 1.436 -2.078; H 2.388 0.072 -3.065; C 1.489 -2.478 1.258; N 1.361 -1.056 1.075; C 2.332 -0.317 1.846; H 0.734 -3.008 0.674; H 1.365 -2.768 2.312; H 2.477 -2.841 0.939; H 2.237 -0.509 2.925; H 2.214 0.762 1.698; H 3.362 -0.572 1.556; C 0.005 3.046 2.584; C -1.137 2.599 1.690; C -1.502 3.660 0.667; O -0.803 1.409 1.046; H 0.890 3.264 1.980; H -0.261 3.947 3.141; H 0.260 2.261 3.298; H -2.016 2.406 2.320; H -1.812 4.586 1.156; H -2.321 3.313 0.035; H -0.642 3.876 0.029"}}, {"species": "Hf(NMe2)3", "name": "tris(dimethylamido)hafnium", "formula": "C6H18HfN3", "spin": "doublet", "⟨S²⟩_in_ωB97M-V": 0.752, "starts_relaxed": {"by the learned potential": 32, "by DFT, until clearly higher": 1}, "in_PBE0-D3(BJ)": {"bonds_to_the_centre": [{"ligand": "NMe2", "count": 3, "distances_Å": {"Hf–N": 2.024}, "bond_order": 1.01, "relaxed_force_constant_N_per_m": 302, "ligand's_intrinsic_charge_e": -0.33}], "angles_degrees": {"N–Hf–N": [120]}, "centre's_charge_e": {"intrinsic": 0.98, "Bader": 1.86}, "centre's_intrinsic_spin_population": 1.04, "dipole_moment_D": 0.32, "highest_filled_level_eV": -4.0, "orbital_gap_eV": 3.04, "zero_point_energy_kJ_per_mol": 639.5, "entropy_at_298_K_J_per_mol_K": 534, "strongest_harmonic_infrared_bands_[cm⁻¹,km/mol]": [[984, 354], [1293, 151], [2971, 678], [3010, 225], [3069, 131]], "atoms_Å": "Hf 0.000 0.000 0.000; C 2.575 1.302 -0.858; N 1.780 0.101 -0.957; C 2.414 -0.897 -1.779; H 2.723 1.781 -1.837; H 3.569 1.097 -0.437; H 2.100 2.036 -0.198; H 3.382 -1.215 -1.366; H 2.600 -0.523 -2.796; H 1.783 -1.784 -1.875; C -2.120 1.656 1.350; N -0.992 1.705 0.450; C -0.739 3.041 -0.024; H -1.969 2.306 2.224; H -3.052 1.972 0.860; H -2.275 0.643 1.735; H 0.094 3.054 -0.732; H -1.612 3.456 -0.546; H -0.493 3.728 0.798; C -0.179 -3.003 0.102; N -0.945 -1.782 0.170; C -2.350 -2.036 0.350; H 0.892 -2.793 0.006; H -0.301 -3.609 1.011; H -0.474 -3.627 -0.754; H -2.553 -2.567 1.292; H -2.920 -1.104 0.363; H -2.756 -2.652 -0.465"}}, {"species": "OiPr", "name": "isopropoxyl radical", "formula": "C3H7O", "smiles": "CC(C)[O]", "spin": "doublet", "⟨S²⟩_in_ωB97M-V": 0.754}], "run_times": ["search over shapes, conformers and spins, with the learned potential OrbMol-v2, 3 runs (11 to 39 atoms): 14 to 531 s each on 4 vCPUs (AMD EPYC).", "PBE0-D3(BJ) relaxations and vibrations, in the DFT code, 2 runs (28 to 39 atoms): 367 to 806 s each on 16 vCPUs (AMD EPYC).", "single points in four functionals, with PBE0's charges and bond orders, in the DFT code, 2 runs (28 to 39 atoms): 234 to 270 s each on 16 vCPUs (AMD EPYC).", "PBE0-D3(BJ) relaxations and vibrations, in the DFT code (11 atoms): 35 s on 4 vCPUs (AMD EPYC).", "single points in four functionals, with PBE0's charges and bond orders, in the DFT code (11 atoms): 49 s on 4 vCPUs (AMD EPYC).", "PBE0 single points without and with spin–orbit coupling, in the DFT code (39 atoms): 29 s on 16 vCPUs (AMD EPYC).", "CCSD(T) in a triple-zeta basis, and MP2 in a quadruple-zeta one, in the DFT code (39 atoms): 129 s on one H200.", "PBE0 single points without and with spin–orbit coupling, in the DFT code (28 atoms): 122 s on 8 vCPUs (AMD EPYC).", "CCSD(T) in a triple-zeta basis, and MP2 in a quadruple-zeta one, in the DFT code (28 atoms): 174 s on one H100.", "PBE0 single points without and with spin–orbit coupling, in the DFT code (11 atoms): 33 s on 4 vCPUs (AMD EPYC).", "CCSD(T) in a triple-zeta basis, and MP2 in a quadruple-zeta one, in the DFT code (11 atoms): 95 s on 8 vCPUs (AMD EPYC).", "PBE0-D3(BJ) single points of the two unrelaxed fragments, in the DFT code (28 atoms): 29 s on 16 vCPUs (AMD EPYC)."]}